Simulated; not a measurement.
{"formula": "TiSn3O8", "space_group": "Immm", "property": "point defect", "of": {"defect": "V on Sn's site", "site": ["Sn", "2b", 0, 0.5, 0.5]}, "method": {"name": "HSE06 supercell at one k-point, with the atoms relaxed from where r²SCAN left them after a search in PBEsol, and corrected for its size, with r²SCAN's changes of energy in a larger supercell of 252 atoms", "program": "VASP 6.6.1, with our DFT code for the band gap and the permittivities, and pydefect 0.10.1 for the correction", "known_error": "Twelve levels of V to Ni in five semiconductors, none an oxide or halide, lay 0.2 eV too near the valence band on average and up to 0.75; those tests had no larger supercell and no relaxation in the hybrid."}, "notes": ["Where V has a partly filled d or f shell, its levels are less sure, since its starting structures and spins are r²SCAN's, and a hybrid too can misplace such a shell.", "Only the nearest neighbours are listed, so longer bonds may be left out. An element's sites are numbered in the order in which the structure lists them.", "In such a compound of Ti, HSE06's gap may be too wide as well as too narrow, and the levels' depths err with it.", "The remaining notes are on the crystal's structure and ground state.", "The gap in r²SCAN is typically 20 to 30% too narrow, by our tests."], "values": {"host_band_gap_eV": 3.78, "stable_charges": [1, 0, -1], "transition_levels": [{"charges": "+1/0", "above_valence_band_eV": 1.14, "below_conduction_band_eV": 2.64}, {"charges": "0/-1", "above_valence_band_eV": 2.36, "below_conduction_band_eV": 1.42}], "capture_of_a_carrier": {"charge_before": -1, "captures": "hole", "zero_phonon_line_eV": 2.36, "relaxation_energy_eV": 0.94, "mean_phonon_energy_meV": 80, "huang_rhys_factor": 11.7, "classical_barrier_to_nonradiative_capture_eV": 0.54, "emission_peak_if_radiative_eV": 1.42, "emission_width_at_300_K_eV": 0.67}}, "structure": {"cell": {"a": 6.291, "b": 6.669, "c": 6.681}, "sites": [["Ti", "2a", 0, 0, 0], ["Sn", "2b", 0, 0.5, 0.5], ["Sn", "4f", 0.2492, 0.5, 0], ["O", "4g", 0, 0.2997, 0], ["O", "4h", 0, 0.1964, 0.5], ["O", "8m", 0.2392, 0, 0.1906]], "relaxed_in": "r²SCAN", "starting_structure": "an ordered model of a disordered alloy, made by putting other elements into a structure from the Materials Project or the Crystallography Open Database and relaxing it with the learned potential PET-OMat"}, "ground_state": {"method": "r²SCAN", "program": "our DFT code", "energy_above_hull_meV_per_atom": 28, "magnetic_order": "none"}, "notes_on_the_results": {"notes": ["Charges from +1 to −1 were calculated, in a supercell of 96 atoms whose images lie 11.3 Å apart. There, at one mean-value k-point, away from Γ, VASP relaxed 28 defect structures with PBEsol, and then, with r²SCAN, the best at each charge that the defect held. A relaxation stops, often at its first step in the second functional, once it is predicted to gain under 4 meV more in the first or 8 meV in the second, and that gain is counted. One that runs out of steps may have up to 50 meV left. The size correction (after Kumagai and Oba) uses a static permittivity of 19 to 23 by axis. Each of two sites of Sn had its own search through the charges. The numbers here are for the site Sn1, on which the defect costs least in r²SCAN, to within 0.05 eV, at a charge of 0.", "VASP then relaxed the perfect cell and three of the defect's structures in HSE06, on the same lattice. The perfect cell's atoms moved by up to 0.01 Å, which gained 0.01 eV, and the defect's structures were given the same moves beforehand. The valence-band top is the perfect cell's highest level, moved by r²SCAN's step from its k-point to the true top. The gap of 3.78 eV is HSE06's by our DFT code on r²SCAN's structure, plus the 0.02 eV by which relaxing widened it at the cell's k-point. These values leave out spin–orbit coupling, which hardly changes the ground state's gap.", "With r²SCAN, VASP also relaxed the states that are stable or nearly so in a larger supercell, of 252 atoms whose images lie 14.8 Å apart, and corrected them likewise. That changed their energies by −0.01 eV at +1, −0.04 eV at 0 and −0.01 eV at −1. HSE06 wasn't run in that cell, and its energies at those charges are given the same changes.", "As the Fermi level rises through the gap, the defect's charge goes from +1 to 0, then −1. (+1/0) lies 1.14 eV above the valence-band top and 2.64 eV below the conduction-band bottom. (0/−1) lies 2.36 eV above the valence-band top and 1.42 eV below the conduction-band bottom.", "Counting from the valence-band top, the study from r²SCAN's energies, in HSE06's gap of 3.76 eV on r²SCAN's structure, has (+1/0) at 1.76 eV; (0/−1) at 2.80 eV.", "At a charge of +1, it has 6 O at 1.84 to 1.94 Å, where Sn had 6 O at 2.03 to 2.07 Å. At a charge of 0, with one unpaired electron and 91% of the atoms' spin on one V, it has 6 O at 1.90 to 2.02 Å, where Sn had 6 O at 2.03 to 2.07 Å. At a charge of −1, with two unpaired electrons and 96% of the atoms' spin on one V, it has 6 O at 1.98 to 2.08 Å, where Sn had 6 O at 2.03 to 2.07 Å.", "The defect's own relaxation in HSE06 gained 0.02 eV at +1, 0.00 eV at 0 and 0.02 eV at −1.", "At a charge of −1 the defect can capture a hole from the valence-band top, which frees 2.36 eV. The atoms then move, by 1.1 amu^½ Å in mass-weighted distance, and give 0.94 eV to phonons, so the emission peaks at 1.42 eV. Of that relaxation, 0.31 eV is the correction for the cell's size, mostly for the ions' polarisation beyond it. The motion and its forces are only those within the cell. By the forces that set off that motion, the phonons' mean energy is 80 meV, and so the Huang–Rhys factor is 12. That makes the band 0.64 eV wide at half its height in the cold, and 0.67 eV at 300 K. The two states' parabolas cross 0.54 eV up, which is the classical barrier to capture without light. Any error in HSE06's gap passes into these energies. Stiff modes rule the phonons' mean energy, so the Huang–Rhys factor is a lower bound. This isn't the light of a transition within V's own d or f shells, which wasn't calculated. In our one test, HSE06 put the emission of C in GaN 0.6 eV too low.", "The levels on the other site are only for information, and are from r²SCAN's energies in the first supercell, counted from HSE06's valence-band top. On Sn2 it costs 0.17 eV more in mid-gap, and has (+1/0) at 1.80 eV; (0/−1) at 2.88 eV."]}, "run_times": {"this_property": ["Our DFT code, r²SCAN single point (12 atoms, 4×4×4 k-mesh): 6 s on 4 vCPUs (Intel Xeon Platinum 8375C).", "Our DFT code, HSE06 single point with band energies (12 atoms, 4×4×4 k-mesh, bands at 1 k-point): 25 s on 16 vCPUs (Intel Xeon).", "Our DFT code, r²SCAN single point with band energies (12 atoms, 5×5×5 k-mesh, bands at 4 k-points): 8 s on 4 vCPUs (Intel Xeon 6975P-C).", "Our DFT code, r²SCAN DFPT Γ-point phonons, permittivity and Born charges with their ground state (12 atoms, 108 k-points, further k-points of its own for the field's response): 29 s on 16 vCPUs (Intel Xeon).", "pydefect, finite-size charge corrections, 31 runs: 2 to 3 s each on 4 vCPUs, summing to 64 s.", "Its runs, timed or not, include those on the perfect crystal, and the semilocal search for the defect's structures."]}}